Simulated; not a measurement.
{"formula": "YRh2Al10", "space_group": "Cmcm", "property": "electric field gradients and quadrupole couplings", "method": {"name": "r²SCAN", "program": "dft", "known_error": "In our tests on 74 crystals, 83 quadrupole couplings of various elements lay typically 10% from the measured ones, and within 25% four times in five, though small ones can be far off."}, "notes": ["The gradients are for atoms at rest. Vzz is the tensor's principal value of largest size. A coupling is the size of eQVzz/h, for the isotope's tabulated quadrupole moment Q (Stone, IAEA, INDC(NDS)-0833, 2021). A site's number counts its element's sites in the structure's order."], "caution": "Some of these results are doubtful; see the notes after them.", "values": {"sites": {"Y": {"Vzz_1e21_V_per_m2": 2.03, "asymmetry": 0.36}, "Rh": {"Vzz_1e21_V_per_m2": 1.24, "asymmetry": 0.91}, "Al1": {"Vzz_1e21_V_per_m2": -2.74, "asymmetry": 0.22, "Vzz_axis": "along b (towards a neighbouring Rh)", "isotope": "27Al", "quadrupole_coupling_size_MHz": 9.7, "highest_NQR_line_MHz": 2.88}, "Al2": {"Vzz_1e21_V_per_m2": 1.84, "asymmetry": 0.29, "Vzz_axis": "at 86° to its shortest bond (to Rh)", "isotope": "27Al", "quadrupole_coupling_size_MHz": 6.51, "highest_NQR_line_MHz": 1.92}, "Al3": {"Vzz_1e21_V_per_m2": 2.5, "asymmetry": 0.09, "Vzz_axis": "at 72° to its shortest bond (to Rh)", "isotope": "27Al", "quadrupole_coupling_size_MHz": 8.87, "highest_NQR_line_MHz": 2.66}, "Al4": {"Vzz_1e21_V_per_m2": -1.02, "asymmetry": 0.55, "Vzz_axis": "along a (towards a neighbouring Al)", "isotope": "27Al", "quadrupole_coupling_size_MHz": 3.62, "highest_NQR_line_MHz": 1.03}, "Al5": {"Vzz_1e21_V_per_m2": 2.09, "asymmetry": 0.42, "Vzz_axis": "at 88° to its shortest bond (to Rh)", "isotope": "27Al", "quadrupole_coupling_size_MHz": 7.42, "highest_NQR_line_MHz": 2.16}}}, "structure": {"cell": {"a": 8.984, "b": 10.213, "c": 9.085}, "sites": [["Y", "4c", 0, 0.1269, 0.25], ["Rh", "8d", 0.25, 0.25, 0], ["Al", "8e", 0.2221, 0, 0], ["Al", "8f", 0, 0.1553, 0.6016], ["Al", "8f", 0, 0.3791, 0.0535], ["Al", "8g", 0.1471, 0.6274, 0.25], ["Al", "8g", 0.2291, 0.368, 0.25]], "relaxed_in": "r²SCAN", "starting_structure": "a calculated one from the Alexandria database"}, "ground_state": {"method": "r²SCAN", "program": "dft", "energy_above_hull_meV_per_atom": 0, "magnetic_order": "none"}, "notes_on_the_results": {"notes": ["By Löwdin's projections, Al1's p orbital along the axis of Vzz holds 0.80 electrons, and the two across it 0.69 each on average; Al3's p orbital along the axis of Vzz holds 0.63 electrons, and the two across it 0.76 each on average; Al5's p orbital along the axis of Vzz holds 0.69 electrons, and the two across it 0.78 each on average. These counts move charge from anions to cations, so they compare only between sites with like neighbours, and to about 0.03 electron. In our tests an imbalance of under 0.2 electron followed the gradient poorly.", "At Y and Rh, a coarser mesh of k-points may change the gradient by up to a quarter, or by 0.04 × 10²¹ V/m² where it is small.", "Where the asymmetry is near 1, Vzz's sign and axis say little."]}, "run_times": {"this_property": ["r²SCAN single point with electric field gradients, 2 runs (26 atoms): 8 s (128 k-points) and 17 s (256 k-points) on 16 vCPUs (Intel Xeon).", "r²SCAN single point (26 atoms, 240 k-points): 23 s on 16 vCPUs (Intel Xeon).", "Together these used 13 vCPU-minutes."]}}